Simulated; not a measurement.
{"material": "ZrSi₂ on CdSe(0001)", "family": "semiconductors under one contact", "design": {"semiconductor": "CdSe", "face": "(0001)", "contact": "ZrSi2"}, "name": "ZrSi₂ on CdSe(0001)", "semiconductor": "CdSe", "semiconductor_face": "(0001)", "contact": "ZrSi2", "contact_structure": "C49", "contact_space_group": "Cmcm", "spin": "none, so any magnetic order is left out", "terminating_element": null, "segregated_element": null, "method": "Periodic cells of alternating semiconductor and contact, each with two interfaces and its own orientation of the contact, which takes the strain. The learned potential PET-MAD chose each cell's endings and arrangement. Our DFT code then relaxed all but the semiconductor's middle in r²SCAN (PAW, 480 eV). A barrier joins r²SCAN's Fermi level to the bulk's HSE06 band edges through the electrostatic potential in that middle, with spin–orbit coupling in the valence edge. It is the named face's, and the interface energy is the mean of that face's and the opposite one's. The interface energy is against the bulk semiconductor and the strained contact, whose strain energy is the learned potential's, at the chemical potentials given, which are in the middle of any range that is left free, and against the pure element for any added atoms. That with no reservoir has each cell at the potentials that favour it least, of those that the two crystals allow. A relaxation has settled once its forces are under 0.12 eV/Å and the next step promises under 0.03 eV, or once they are under 0.35 eV/Å and two steps have gained under 0.03 eV.", "check_against_measurements": {"summary": "The calculated electron barriers were compared with 84 published values, for cleanly laid metals and a few silicides on 16 semiconductors, and their difference between two semiconductors under one contact was 0.42 eV off (root mean square), or 0.38 eV without two partly finished cases. Diamond, SiC, GaN and ZnO were then set aside, as their barriers had been 0.6 to 1.2 eV off in separate checks of changing the contact, and on the other eleven it was 0.30 eV off, against 0.58 eV for predicting none, with barriers that were 0.16 eV too low on average, and nearly 0.4 eV on ZnS, ZnTe and CdTe. The difference between two contacts on one III–V crystal was worse than predicting none, and so was that between two nitrides or other such compounds on Si or Ge. On Ge, counting a later comparison, six of the seven contacts that were calculated under 0.35 eV measure 0.49 to 0.60. The ordered alloys, InAs, GaSb, AlSb, AlP, BP, BAs, BeTe, CdSe, the polar faces of CdS, compound contacts on any of these but Si and Ge, hole barriers, interface energies and the effect of changing the face are unchecked.", "properties": {"electron barrier": {"bar": "missed, with an error in a change of 0.42 eV, against a bar of 0.40 and 1.50 for predicting no change, once two partly finished cases are counted", "least_change_taken_as_resolved": "0.45 eV"}}, "failed": {"a barrier's change between two contacts on one III–V crystal": "an error in a change of 0.22 eV, against a bar of 0.40 and 0.17 for predicting no change", "a barrier's change between two nitrides or other such compounds on Si or Ge": "an error in a change of 0.36 eV, against a bar of 0.40 and 0.26 for predicting no change"}}, "notes": ["on this polar face the barrier is rough, as the potential's slope in the semiconductor's middle is followed in a straight line to the face", "every interface is clean and at 0 K; the search lets the outer 3 to 4 Å of each crystal mix, which for a reactive metal can take up most or all of the contact, as that may be only 11 Å thick", "the search is short and can miss the lowest arrangement, and the barriers have no image lowering or band bending", "the k-mesh is shifted to leave out the zone's centre, so states at a band's very edge aren't sampled; a negative barrier means that the Fermi level lies in the band, and its size is rough", "VASP supplied the band edges' small steps from the k-mesh to the true extrema, and the spin–orbit shift", "the search could add or remove outer atoms, so the element that meets the contact needn't be the one that usually ends this face"], "caution": "Some of these results are doubtful; see the notes after them.", "electron_barrier_eV": -0.4, "hole_barrier_eV": 1.81, "hse06_band_gap_eV": 1.41, "interface_energy_J_per_m2": -0.73, "interface_energy_with_no_reservoir_J_per_m2": 0.38, "values_are": "means over the cells", "cells_without_a_result": 0, "barrier_standard_error_eV": 0.1, "barrier_standard_error_is": "from the 0.14 eV by which such a contact's cells usually scatter", "chemical_potentials_against_the_elements_eV": {"Cd": -0.76, "Se": -0.76, "Zr": -0.99, "Si": -0.5}, "cells": [{"contact_face": "(010)", "contact_strains_percent": [2.1, -1.2], "area_angstrom2": 81.8, "formula": "Cd35Se42Si36Zr24", "electron_barrier_eV": -0.39, "hole_barrier_eV": 1.81, "interface_energy_J_per_m2": -0.73, "rough_electron_barrier_at_the_opposite_face_eV": -0.12, "k_mesh": [4, 4, 1], "largest_force_eV_per_angstrom": 0.051, "relaxation_settled": true, "thickest_mixed_layer_angstrom": 0.0, "contact_atoms": 60, "contact_atoms_over_3.6_angstrom_from_the_semiconductors": 48, "structure_from_the_learned_potential": {"lattice_angstrom": [[0.0, 7.528, 0.0], [-10.865, -3.764, 0.0], [-3.621, 0.403, 39.904]], "species": ["Si", "Si", "Si", "Si", "Si", "Si", "Si", "Si", "Si", "Si", "Si", "Si", "Zr", "Zr", "Zr", "Zr", "Zr", "Zr", "Se", "Se", "Se", "Se", "Se", "Se", "Cd", "Cd", "Cd", "Cd", "Cd", "Se", "Se", "Se", "Se", "Se", "Cd", "Cd", "Cd", "Cd", "Cd", "Se", "Se", "Se", "Se", "Se", "Cd", "Cd", "Cd", "Cd", "Cd", "Se", "Se", "Se", "Se", "Se", "Cd", "Cd", "Cd", "Cd", "Cd", "Se", "Se", "Se", "Se", "Se", "Cd", "Cd", "Cd", "Cd", "Cd", "Se", "Se", "Se", "Se", "Se", "Cd", "Cd", "Cd", "Cd", "Cd", "Se", "Se", "Se", "Se", "Se", "Cd", "Cd", "Cd", "Cd", "Cd", "Se", "Se", "Se", "Se", "Se", "Se", "Zr", "Zr", "Zr", "Zr", "Zr", "Zr", "Si", "Si", "Si", "Si", "Si", "Si", "Si", "Si", "Si", "Si", "Si", "Si", "Zr", "Zr", "Zr", "Zr", "Zr", "Zr", "Si", "Si", "Si", "Si", "Si", "Si", "Si", "Si", "Si", "Si", "Si", "Si", "Zr", "Zr", "Zr", "Zr", "Zr", "Zr"], "cartesian_positions_angstrom": [[-9.006, 1.808, -17.362], [-5.382, 1.811, -17.343], [-5.4, 5.574, -17.342], [-9.012, -1.956, -17.346], [-1.776, 5.572, -17.362], [-7.204, 3.695, -17.329], [-7.199, -0.074, -17.323], [-1.769, 1.808, -17.348], [0.041, 7.459, -17.346], [-3.585, 3.69, -17.324], [-3.58, -0.07, -17.33], [0.04, 3.688, -17.336], [-7.191, 1.821, -15.24], [-7.216, -1.97, -15.202], [0.043, 5.59, -15.258], [-3.589, 5.58, -15.239], [-3.564, 1.796, -15.21], [0.044, 1.79, -15.22], [-5.397, 3.695, -14.066], [-9.018, -0.022, -14.16], [-9.027, 3.637, -14.11], [-5.382, -0.068, -14.071], [-1.763, 3.739, -14.153], [-1.757, -0.125, -14.112], [-0.012, 0.973, -11.95], [-3.967, 0.787, -11.852], [-6.86, 4.608, -11.872], [-8.717, -0.95, -11.647], [-2.203, 2.83, -11.65], [-4.415, -0.055, -9.362], [-0.002, -0.002, -9.401], [-8.71, 0.056, -9.237], [-2.154, 3.82, -9.24], [-6.451, 3.71, -9.382], [-10.864, -1.285, -8.385], [-6.575, -1.325, -8.395], [-8.681, 2.603, -8.411], [-2.181, 6.365, -8.408], [-4.294, 2.447, -8.398], [-10.865, -1.255, -5.757], [-6.519, -1.255, -5.757], [-8.692, 2.509, -5.757], [-2.173, 6.273, -5.757], [-4.346, 2.509, -5.757], [-8.692, 0.0, -4.877], [-4.346, 0.0, -4.877], [-6.519, 3.764, -4.877], [0.0, 0.0, -4.877], [-2.173, 3.764, -4.877], [-8.692, 0.0, -2.212], [-4.346, 0.0, -2.212], [-6.519, 3.764, -2.212], [0.0, 0.0, -2.212], [-2.173, 3.764, -2.212], [-10.865, -1.255, -1.332], [-6.519, -1.255, -1.332], [-8.692, 2.509, -1.332], [-2.173, 6.273, -1.332], [-4.346, 2.509, -1.332], [-10.865, -1.255, 1.332], [-6.519, -1.255, 1.332], [-8.692, 2.509, 1.332], [-2.173, 6.273, 1.332], [-4.346, 2.509, 1.332], [-8.692, 0.0, 2.212], [-4.346, 0.0, 2.212], [-6.519, 3.764, 2.212], [0.0, 0.0, 2.212], [-2.173, 3.764, 2.212], [-8.692, 0.0, 4.877], [-4.346, 0.0, 4.877], [-6.519, 3.764, 4.877], [0.0, 0.0, 4.877], [-2.173, 3.764, 4.877], [-10.865, -1.255, 5.757], [-6.519, -1.255, 5.757], [-8.692, 2.509, 5.757], [-2.173, 6.273, 5.757], [-4.346, 2.509, 5.757], [-10.869, -1.171, 8.454], [-6.481, -1.22, 8.443], [-8.722, 2.513, 8.449], [-2.139, 6.28, 8.448], [-4.39, 2.538, 8.442], [-10.862, 3.839, 9.235], [-4.297, 0.032, 9.261], [-6.566, 3.8, 9.254], [-8.65, 0.031, 9.359], [-2.224, 3.795, 9.346], [-7.247, 0.33, 11.888], [-3.542, 4.093, 11.888], [0.042, 4.106, 11.894], [-7.185, 4.084, 11.918], [-3.607, 0.32, 11.915], [0.036, 0.322, 11.94], [-5.398, -1.552, 13.041], [-5.393, 2.209, 13.041], [-1.765, 2.229, 13.049], [-9.023, -1.534, 13.05], [-1.766, 5.958, 13.05], [-9.022, 2.193, 13.051], [-5.389, 4.091, 15.132], [-5.401, 0.327, 15.133], [-1.776, 0.328, 15.136], [-9.014, 4.092, 15.136], [-1.77, 4.092, 15.147], [-9.019, 0.328, 15.148], [-3.585, 2.209, 15.155], [-7.206, -1.554, 15.156], [-3.585, 5.973, 15.157], [-7.206, 2.209, 15.158], [0.037, 2.21, 15.163], [0.037, 5.974, 15.167], [0.039, 4.091, 17.302], [0.039, 0.327, 17.296], [-3.584, 4.091, 17.296], [-3.584, 0.327, 17.293], [-7.204, 4.091, 17.293], [-7.204, 0.327, 17.296], [-1.772, 2.209, 18.076], [-1.772, 5.974, 18.079], [-5.394, 2.21, 18.074], [-5.394, -1.555, 18.078], [-9.015, 2.211, 18.077], [-9.014, -1.555, 18.077], [0.042, 2.211, 19.634], [0.041, 5.976, 19.636], [-3.582, 2.212, 19.632], [-3.582, 5.975, 19.635], [-7.205, 2.212, 19.634], [-7.205, -1.553, 19.636], [-1.767, 0.332, 20.413], [-1.768, 4.091, 20.418], [-5.394, 0.331, 20.413], [-5.393, 4.091, 20.417], [-9.014, 0.329, 20.421], [-9.012, 4.093, 20.421]]}, "structure_relaxed_in_r2scan": {"lattice_angstrom": [[0.0, 7.528, 0.0], [-10.865, -3.764, 0.0], [-3.623, 0.399, 39.914]], "species": ["Si", "Si", "Si", "Si", "Si", "Si", "Si", "Si", "Si", "Si", "Si", "Si", "Zr", "Zr", "Zr", "Zr", "Zr", "Zr", "Se", "Se", "Se", "Se", "Se", "Se", "Cd", "Cd", "Cd", "Cd", "Cd", "Se", "Se", "Se", "Se", "Se", "Cd", "Cd", "Cd", "Cd", "Cd", "Se", "Se", "Se", "Se", "Se", "Cd", "Cd", "Cd", "Cd", "Cd", "Se", "Se", "Se", "Se", "Se", "Cd", "Cd", "Cd", "Cd", "Cd", "Se", "Se", "Se", "Se", "Se", "Cd", "Cd", "Cd", "Cd", "Cd", "Se", "Se", "Se", "Se", "Se", "Cd", "Cd", "Cd", "Cd", "Cd", "Se", "Se", "Se", "Se", "Se", "Cd", "Cd", "Cd", "Cd", "Cd", "Se", "Se", "Se", "Se", "Se", "Se", "Zr", "Zr", "Zr", "Zr", "Zr", "Zr", "Si", "Si", "Si", "Si", "Si", "Si", "Si", "Si", "Si", "Si", "Si", "Si", "Zr", "Zr", "Zr", "Zr", "Zr", "Zr", "Si", "Si", "Si", "Si", "Si", "Si", "Si", "Si", "Si", "Si", "Si", "Si", "Zr", "Zr", "Zr", "Zr", "Zr", "Zr"], "cartesian_positions_angstrom": [[-9.0, 1.808, -17.374], [-5.383, 1.81, -17.351], [-5.401, 5.573, -17.352], [-9.013, -1.955, -17.355], [-1.784, 5.573, -17.374], [-7.21, 3.697, -17.343], [-7.199, -0.068, -17.338], [-1.773, 1.807, -17.355], [0.04, 7.464, -17.359], [-3.586, 3.688, -17.339], [-3.576, -0.072, -17.343], [0.04, 3.686, -17.354], [-7.196, 1.823, -15.255], [-7.218, -1.968, -15.234], [0.04, 5.586, -15.279], [-3.592, 5.582, -15.256], [-3.567, 1.792, -15.236], [0.042, 1.794, -15.238], [-5.398, 3.69, -14.064], [-9.015, -0.022, -14.182], [-9.037, 3.645, -14.119], [-5.388, -0.073, -14.071], [-1.772, 3.741, -14.18], [-1.75, -0.12, -14.116], [0.003, 0.953, -11.932], [-3.942, 0.84, -11.892], [-6.883, 4.634, -11.905], [-8.764, -0.941, -11.662], [-2.11, 2.835, -11.663], [-4.412, -0.05, -9.375], [-0.0, -0.023, -9.348], [-8.706, 0.056, -9.211], [-2.153, 3.822, -9.211], [-6.451, 3.712, -9.381], [-10.862, -1.29, -8.404], [-6.567, -1.326, -8.419], [-8.67, 2.598, -8.424], [-2.193, 6.363, -8.421], [-4.298, 2.446, -8.418], [-10.865, -1.255, -5.757], [-6.519, -1.255, -5.757], [-8.692, 2.509, -5.757], [-2.173, 6.273, -5.757], [-4.346, 2.509, -5.757], [-8.692, 0.0, -4.877], [-4.346, 0.0, -4.877], [-6.519, 3.764, -4.877], [0.0, 0.0, -4.877], [-2.173, 3.764, -4.877], [-8.692, 0.0, -2.212], [-4.346, 0.0, -2.212], [-6.519, 3.764, -2.212], [0.0, 0.0, -2.212], [-2.173, 3.764, -2.212], [-10.865, -1.255, -1.332], [-6.519, -1.255, -1.332], [-8.692, 2.509, -1.332], [-2.173, 6.273, -1.332], [-4.346, 2.509, -1.332], [-10.865, -1.255, 1.332], [-6.519, -1.255, 1.332], [-8.692, 2.509, 1.332], [-2.173, 6.273, 1.332], [-4.346, 2.509, 1.332], [-8.692, 0.0, 2.212], [-4.346, 0.0, 2.212], [-6.519, 3.764, 2.212], [0.0, 0.0, 2.212], [-2.173, 3.764, 2.212], [-8.692, 0.0, 4.877], [-4.346, 0.0, 4.877], [-6.519, 3.764, 4.877], [0.0, 0.0, 4.877], [-2.173, 3.764, 4.877], [-10.865, -1.255, 5.757], [-6.519, -1.255, 5.757], [-8.692, 2.509, 5.757], [-2.173, 6.273, 5.757], [-4.346, 2.509, 5.757], [-10.868, -1.169, 8.426], [-6.495, -1.207, 8.417], [-8.72, 2.506, 8.426], [-2.144, 6.275, 8.424], [-4.38, 2.55, 8.416], [-10.862, 3.84, 9.234], [-4.306, 0.039, 9.273], [-6.562, 3.809, 9.264], [-8.672, 0.03, 9.44], [-2.204, 3.794, 9.412], [-7.24, 0.328, 11.871], [-3.548, 4.089, 11.872], [0.042, 4.106, 11.879], [-7.185, 4.085, 11.898], [-3.604, 0.321, 11.893], [0.038, 0.322, 11.918], [-5.396, -1.554, 13.051], [-5.394, 2.207, 13.053], [-1.767, 2.229, 13.051], [-9.022, -1.533, 13.051], [-1.765, 5.954, 13.058], [-9.02, 2.189, 13.06], [-5.383, 4.09, 15.128], [-5.403, 0.326, 15.126], [-1.778, 0.327, 15.128], [-9.012, 4.09, 15.129], [-1.768, 4.09, 15.138], [-9.019, 0.325, 15.14], [-3.584, 2.208, 15.147], [-7.204, -1.556, 15.15], [-3.588, 5.973, 15.151], [-7.2, 2.21, 15.151], [0.039, 2.207, 15.154], [0.039, 5.976, 15.16], [0.039, 4.09, 17.303], [0.038, 0.326, 17.3], [-3.583, 4.09, 17.298], [-3.584, 0.326, 17.296], [-7.204, 4.092, 17.298], [-7.205, 0.326, 17.3], [-1.772, 2.209, 18.07], [-1.772, 5.973, 18.071], [-5.394, 2.209, 18.069], [-5.394, -1.556, 18.071], [-9.016, 2.209, 18.072], [-9.015, -1.555, 18.072], [0.039, 2.209, 19.629], [0.04, 5.972, 19.629], [-3.584, 2.209, 19.626], [-3.583, 5.972, 19.628], [-7.205, 2.209, 19.629], [-7.205, -1.554, 19.629], [-1.77, 0.327, 20.406], [-1.769, 4.09, 20.408], [-5.396, 0.328, 20.405], [-5.396, 4.091, 20.408], [-9.015, 0.327, 20.411], [-9.015, 4.092, 20.411]]}}, {"contact_face": "(010)", "contact_strains_percent": [2.6, -1.8], "area_angstrom2": 81.8, "formula": "Cd35Se42Si36Zr24", "electron_barrier_eV": -0.4, "hole_barrier_eV": 1.81, "interface_energy_J_per_m2": -0.72, "rough_electron_barrier_at_the_opposite_face_eV": -0.13, "k_mesh": [4, 4, 1], "largest_force_eV_per_angstrom": 0.053, "relaxation_settled": true, "thickest_mixed_layer_angstrom": 0.0, "contact_atoms": 60, "contact_atoms_over_3.6_angstrom_from_the_semiconductors": 48, "structure_from_the_learned_potential": {"lattice_angstrom": [[0.0, 7.528, 0.0], [-10.865, -3.764, 0.0], [-4.109, -1.502, 39.931]], "species": ["Si", "Si", "Si", "Si", "Si", "Si", "Si", "Si", "Si", "Si", "Si", "Si", "Zr", "Zr", "Zr", "Zr", "Zr", "Zr", "Se", "Se", "Se", "Se", "Se", "Se", "Cd", "Cd", "Cd", "Cd", "Cd", "Se", "Se", "Se", "Se", "Se", "Cd", "Cd", "Cd", "Cd", "Cd", "Se", "Se", "Se", "Se", "Se", "Cd", "Cd", "Cd", "Cd", "Cd", "Se", "Se", "Se", "Se", "Se", "Cd", "Cd", "Cd", "Cd", "Cd", "Se", "Se", "Se", "Se", "Se", "Cd", "Cd", "Cd", "Cd", "Cd", "Se", "Se", "Se", "Se", "Se", "Cd", "Cd", "Cd", "Cd", "Cd", "Se", "Se", "Se", "Se", "Se", "Cd", "Cd", "Cd", "Cd", "Cd", "Se", "Se", "Se", "Se", "Se", "Se", "Zr", "Zr", "Zr", "Zr", "Zr", "Zr", "Si", "Si", "Si", "Si", "Si", "Si", "Si", "Si", "Si", "Si", "Si", "Si", "Zr", "Zr", "Zr", "Zr", "Zr", "Zr", "Si", "Si", "Si", "Si", "Si", "Si", "Si", "Si", "Si", "Si", "Si", "Si", "Zr", "Zr", "Zr", "Zr", "Zr", "Zr"], "cartesian_positions_angstrom": [[-8.923, 1.816, -17.363], [-1.693, 5.579, -17.362], [-1.686, 1.815, -17.349], [-8.929, -1.948, -17.348], [-10.742, 3.702, -17.352], [-5.299, 1.818, -17.344], [-5.317, 5.582, -17.342], [-10.743, -0.068, -17.342], [-7.122, 3.702, -17.334], [-3.497, -0.062, -17.334], [-3.503, 3.697, -17.33], [-7.116, -0.066, -17.327], [-10.74, 1.832, -15.26], [-3.508, 5.585, -15.241], [-7.108, 1.83, -15.24], [-10.737, -1.966, -15.225], [-3.482, 1.805, -15.214], [-7.134, -1.964, -15.203], [-8.935, -0.014, -14.162], [-1.681, 3.744, -14.152], [-8.945, 3.643, -14.114], [-1.673, -0.116, -14.115], [-5.299, -0.063, -14.075], [-5.316, 3.703, -14.066], [-10.842, -2.8, -11.946], [-6.819, 4.649, -11.888], [-3.918, 0.779, -11.841], [-2.18, 2.844, -11.658], [-8.732, -0.949, -11.642], [-6.446, 3.719, -9.392], [-4.406, -0.045, -9.359], [0.004, 7.529, -9.397], [-8.702, 0.06, -9.234], [-2.144, 3.826, -9.238], [-10.855, -1.28, -8.386], [-6.568, -1.323, -8.398], [-8.669, 2.609, -8.413], [-2.178, 6.367, -8.406], [-4.291, 2.46, -8.4], [-10.865, -1.255, -5.757], [-6.519, -1.255, -5.757], [-8.692, 2.509, -5.757], [-2.173, 6.273, -5.757], [-4.346, 2.509, -5.757], [-8.692, 0.0, -4.877], [-4.346, 0.0, -4.877], [-6.519, 3.764, -4.877], [0.0, 0.0, -4.877], [-2.173, 3.764, -4.877], [-8.692, 0.0, -2.212], [-4.346, 0.0, -2.212], [-6.519, 3.764, -2.212], [0.0, 0.0, -2.212], [-2.173, 3.764, -2.212], [-10.865, -1.255, -1.332], [-6.519, -1.255, -1.332], [-8.692, 2.509, -1.332], [-2.173, 6.273, -1.332], [-4.346, 2.509, -1.332], [-10.865, -1.255, 1.332], [-6.519, -1.255, 1.332], [-8.692, 2.509, 1.332], [-2.173, 6.273, 1.332], [-4.346, 2.509, 1.332], [-8.692, 0.0, 2.212], [-4.346, 0.0, 2.212], [-6.519, 3.764, 2.212], [0.0, 0.0, 2.212], [-2.173, 3.764, 2.212], [-8.692, 0.0, 4.877], [-4.346, 0.0, 4.877], [-6.519, 3.764, 4.877], [0.0, 0.0, 4.877], [-2.173, 3.764, 4.877], [-10.865, -1.255, 5.757], [-6.519, -1.255, 5.757], [-8.692, 2.509, 5.757], [-2.173, 6.273, 5.757], [-4.346, 2.509, 5.757], [-10.9, -1.255, 8.449], [-6.564, -1.227, 8.443], [-8.652, 2.537, 8.443], [-2.176, 6.354, 8.455], [-4.315, 2.51, 8.45], [-2.174, 3.836, 9.235], [-6.472, 3.794, 9.257], [-8.744, 0.031, 9.256], [-10.82, -3.739, 9.352], [-4.396, 0.028, 9.352], [-9.462, 4.085, 11.888], [-5.756, 0.322, 11.887], [-2.177, 0.333, 11.894], [-9.398, 0.312, 11.916], [-5.821, 4.075, 11.917], [-2.177, 4.077, 11.94], [-7.607, -1.562, 13.039], [-7.612, 2.201, 13.04], [-3.98, 5.984, 13.048], [-3.981, 2.184, 13.05], [-0.374, 5.984, 13.047], [-0.373, 2.184, 13.05], [-7.604, 0.318, 15.134], [-7.616, 4.082, 15.134], [-3.99, 4.082, 15.139], [-0.364, 4.082, 15.138], [-3.986, 0.319, 15.15], [-0.369, 0.319, 15.148], [-5.799, -1.565, 15.153], [-9.421, 2.2, 15.152], [-5.8, 2.199, 15.155], [-9.42, -1.565, 15.154], [-2.177, 5.964, 15.161], [-2.177, 2.201, 15.165], [-2.176, 4.082, 17.297], [-5.8, 4.081, 17.293], [-9.419, 4.082, 17.295], [-2.176, 0.318, 17.302], [-5.801, 0.318, 17.296], [-9.42, 0.318, 17.292], [-3.989, 5.962, 18.107], [-7.611, -1.566, 18.106], [-0.363, 2.199, 18.108], [-3.989, 2.199, 18.108], [-7.611, 2.198, 18.107], [-0.362, 5.962, 18.107], [-3.987, 4.079, 19.628], [-7.61, 4.079, 19.627], [-0.361, 0.315, 19.626], [-3.987, 0.315, 19.626], [-7.612, 0.315, 19.626], [-0.362, 4.079, 19.628], [-5.8, -1.566, 20.435], [-9.419, -1.568, 20.444], [-2.172, 2.195, 20.439], [-5.8, 2.195, 20.439], [-9.418, 2.197, 20.443], [-2.172, 5.963, 20.435]]}, "structure_relaxed_in_r2scan": {"lattice_angstrom": [[0.0, 7.528, 0.0], [-10.865, -3.764, 0.0], [-4.107, -1.506, 39.93]], "species": ["Si", "Si", "Si", "Si", "Si", "Si", "Si", "Si", "Si", "Si", "Si", "Si", "Zr", "Zr", "Zr", "Zr", "Zr", "Zr", "Se", "Se", "Se", "Se", "Se", "Se", "Cd", "Cd", "Cd", "Cd", "Cd", "Se", "Se", "Se", "Se", "Se", "Cd", "Cd", "Cd", "Cd", "Cd", "Se", "Se", "Se", "Se", "Se", "Cd", "Cd", "Cd", "Cd", "Cd", "Se", "Se", "Se", "Se", "Se", "Cd", "Cd", "Cd", "Cd", "Cd", "Se", "Se", "Se", "Se", "Se", "Cd", "Cd", "Cd", "Cd", "Cd", "Se", "Se", "Se", "Se", "Se", "Cd", "Cd", "Cd", "Cd", "Cd", "Se", "Se", "Se", "Se", "Se", "Cd", "Cd", "Cd", "Cd", "Cd", "Se", "Se", "Se", "Se", "Se", "Se", "Zr", "Zr", "Zr", "Zr", "Zr", "Zr", "Si", "Si", "Si", "Si", "Si", "Si", "Si", "Si", "Si", "Si", "Si", "Si", "Zr", "Zr", "Zr", "Zr", "Zr", "Zr", "Si", "Si", "Si", "Si", "Si", "Si", "Si", "Si", "Si", "Si", "Si", "Si", "Zr", "Zr", "Zr", "Zr", "Zr", "Zr"], "cartesian_positions_angstrom": [[-8.925, 1.815, -17.377], [-1.706, 5.581, -17.375], [-1.693, 1.815, -17.356], [-8.938, -1.946, -17.355], [-10.747, 3.707, -17.354], [-5.306, 1.818, -17.355], [-5.324, 5.581, -17.354], [-10.749, -0.071, -17.348], [-7.129, 3.702, -17.34], [-3.499, -0.063, -17.339], [-3.511, 3.697, -17.335], [-7.121, -0.062, -17.333], [-10.746, 1.831, -15.281], [-3.515, 5.587, -15.253], [-7.119, 1.833, -15.252], [-10.747, -1.963, -15.234], [-3.491, 1.806, -15.232], [-7.142, -1.964, -15.228], [-8.939, -0.012, -14.184], [-1.694, 3.751, -14.174], [-8.959, 3.648, -14.116], [-1.675, -0.117, -14.113], [-5.311, -0.064, -14.076], [-5.322, 3.701, -14.062], [-10.836, -2.808, -11.936], [-6.825, 4.668, -11.91], [-3.912, 0.832, -11.876], [-2.103, 2.848, -11.672], [-8.744, -0.939, -11.667], [-6.444, 3.712, -9.381], [-4.404, -0.049, -9.367], [0.004, 7.506, -9.349], [-8.699, 0.054, -9.213], [-2.146, 3.82, -9.214], [-10.853, -1.29, -8.404], [-6.562, -1.329, -8.419], [-8.663, 2.598, -8.426], [-2.185, 6.361, -8.42], [-4.294, 2.451, -8.418], [-10.865, -1.255, -5.757], [-6.519, -1.255, -5.757], [-8.692, 2.509, -5.757], [-2.173, 6.273, -5.757], [-4.346, 2.509, -5.757], [-8.692, 0.0, -4.877], [-4.346, 0.0, -4.877], [-6.519, 3.764, -4.877], [0.0, 0.0, -4.877], [-2.173, 3.764, -4.877], [-8.692, 0.0, -2.212], [-4.346, 0.0, -2.212], [-6.519, 3.764, -2.212], [0.0, 0.0, -2.212], [-2.173, 3.764, -2.212], [-10.865, -1.255, -1.332], [-6.519, -1.255, -1.332], [-8.692, 2.509, -1.332], [-2.173, 6.273, -1.332], [-4.346, 2.509, -1.332], [-10.865, -1.255, 1.332], [-6.519, -1.255, 1.332], [-8.692, 2.509, 1.332], [-2.173, 6.273, 1.332], [-4.346, 2.509, 1.332], [-8.692, 0.0, 2.212], [-4.346, 0.0, 2.212], [-6.519, 3.764, 2.212], [0.0, 0.0, 2.212], [-2.173, 3.764, 2.212], [-8.692, 0.0, 4.877], [-4.346, 0.0, 4.877], [-6.519, 3.764, 4.877], [0.0, 0.0, 4.877], [-2.173, 3.764, 4.877], [-10.865, -1.255, 5.757], [-6.519, -1.255, 5.757], [-8.692, 2.509, 5.757], [-2.173, 6.273, 5.757], [-4.346, 2.509, 5.757], [-10.898, -1.258, 8.423], [-6.552, -1.214, 8.416], [-8.664, 2.549, 8.416], [-2.176, 6.355, 8.425], [-4.32, 2.505, 8.423], [-2.176, 3.836, 9.234], [-6.479, 3.803, 9.266], [-8.738, 0.038, 9.267], [-10.84, -3.735, 9.418], [-4.376, 0.028, 9.421], [-9.458, 4.077, 11.868], [-5.765, 0.313, 11.869], [-2.179, 0.328, 11.877], [-9.401, 0.307, 11.894], [-5.822, 4.071, 11.893], [-2.178, 4.073, 11.916], [-7.611, -1.568, 13.046], [-7.612, 2.195, 13.046], [-3.984, 5.981, 13.047], [-3.983, 2.176, 13.055], [-0.373, 5.978, 13.046], [-0.374, 2.176, 13.054], [-7.602, 0.313, 15.123], [-7.621, 4.076, 15.123], [-3.993, 4.077, 15.125], [-0.363, 4.076, 15.124], [-3.986, 0.313, 15.136], [-0.371, 0.312, 15.135], [-5.801, -1.571, 15.15], [-9.422, 2.194, 15.149], [-5.804, 2.194, 15.151], [-9.418, -1.569, 15.151], [-2.179, 5.957, 15.155], [-2.179, 2.198, 15.159], [-2.178, 4.077, 17.291], [-5.802, 4.076, 17.289], [-9.422, 4.076, 17.29], [-2.178, 0.312, 17.294], [-5.801, 0.311, 17.29], [-9.422, 0.313, 17.287], [-3.991, 5.958, 18.106], [-7.614, -1.57, 18.104], [-0.364, 2.194, 18.104], [-3.99, 2.194, 18.105], [-7.613, 2.194, 18.106], [-0.366, 5.958, 18.106], [-3.991, 4.075, 19.613], [-7.615, 4.076, 19.612], [-0.365, 0.312, 19.613], [-3.99, 0.312, 19.614], [-7.613, 0.312, 19.612], [-0.364, 4.076, 19.611], [-5.804, -1.569, 20.428], [-9.422, -1.57, 20.437], [-2.175, 2.192, 20.43], [-5.803, 2.192, 20.432], [-9.422, 2.193, 20.436], [-2.176, 5.959, 20.428]]}}], "notes_on_the_results": {"notes": ["in cells 1 and 2 the two interfaces together are rich in the semiconductor's anions, as the search could choose among a face's endings and add atoms; a real contact with fewer to draw on could have another barrier", "at electron barriers under 0.16 eV the Fermi level is inside r²SCAN's own conduction band, whose electrons may hold the barrier up", "a negative interface energy may mean that the two crystals gain by reacting, or may come from where a free chemical potential was put in its range. The barrier is that of the arrangements found, and another search could give a different one", "the search could add or remove atoms at the chemical potentials given, as if from a reservoir, and the interface energy includes what that gained; had the two crystals been their only source, with pure elements left over, the same cells would give 0.38 J/m², or less if those elements reacted in turn", "the calculated gap is 0.2 to 0.4 eV narrower than the measured one"]}, "run_times": ["structure search with the learned potential PET-MAD, 3 runs (137 to 161 atoms): 853 to 990 s each on 16 vCPUs (AMD EPYC).", "r²SCAN relaxation in our DFT code, 2 runs (137 atoms): 190 to 490 s each on 16 vCPUs (AMD EPYC, Intel Xeon).", "r²SCAN single point in our DFT code (137 atoms): 2,540 s on 16 vCPUs (AMD EPYC).", "r²SCAN single point in our DFT code (137 atoms): 250 s on 16 vCPUs (AMD EPYC)."]}